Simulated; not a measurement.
{"formula": "CuMn2O6", "space_group": "P-31m", "property": "magnetic ground state among collinear orders", "method": {"name": "r²SCAN+U (U = 3 eV on Cu and 1.7 eV on Mn)", "program": "dft", "known_error": "On oxides and halides with a U in our tests, it told rightly whether a magnet has a net moment or is an antiferromagnet in 158 of 184, missed measured ordered moments by 0.3 μB on average, and gave an order to 10 of 11 that really have none. Its competing phases and elements may have used any of our builds. Put on one zero, their energies agreed within 0.13 meV per atom in nine of ten, but about one magnetic run in fifty ended in another state."}, "notes": ["The moments are spins alone, and a site's is that within a sphere whose radius is about 0.4 of its atom's shortest bond.", "The polarisation is averaged over about 0.1 eV."], "caution": "Some of these results are doubtful; see the notes after them.", "structure": {"cell": {"a": 4.856, "c": 4.164}, "sites": [["Cu", "1a", 0, 0, 0], ["Mn", "2d", "1/3", "2/3", 0.5], ["O", "6k", 0.3539, 0, 0.2552]], "relaxed_in": "r²SCAN+U (U = 3 eV on Cu and 1.7 eV on Mn)", "starting_structure": "a calculated one, made by putting other elements into a structure from the Materials Project or the Crystallography Open Database and relaxing it with the learned potential PET-OMat"}, "values": {"magnetic_order": "ferrimagnetic", "kind_of_order_is_decided_in_this_method": true, "net_moment_μB_per_formula_unit": 3.0, "magnetisation_T": 0.41, "site_moments_μB": {"Cu": -0.89, "Mn": 2.52, "O": [-0.21, -0.49]}, "spin_polarisation_at_fermi_level_percent": 100, "whole_band_gap_of_the_insulating_spin_eV": 2.96, "list_of_orders": [{"order": "the ground state's order (spins opposed in none of the Mn–Mn pairs at 2.79 Å, none at 2.83 Å, all of the Cu–Mn pairs at 3.45 Å and none of the Cu–Cu pairs at 4.16 Å)", "energy_meV_per_magnetic_atom": -124}, {"order": "parallel spins (0.6 μB on Cu)", "energy_meV_per_magnetic_atom": 0}, {"order": "spins opposed in all of the Mn–Mn pairs at 2.79 Å, none at 2.83 Å, half of the Cu–Mn pairs at 3.45 Å and none of the Cu–Cu pairs at 4.16 Å", "energy_meV_per_magnetic_atom": 26}]}, "ground_state": {"method": "r²SCAN+U", "program": "dft", "energy_above_hull_meV_per_atom": 151}, "notes_on_the_results": {"notes": ["By their coarse meshes of k-points, the list's energies can be several meV off.", "Spins are parallel out to 2.80 Å, and opposed in all of the Cu–Mn pairs at 3.49 Å and in none of the Cu–Cu pairs at 4.16 Å.", "This is the lowest state found from 26 collinear starts. The list's distances and energies, per Cu or Mn atom, are from rougher runs with fewer k-points, on one structure close to the final one. With the two compared states relaxed and with the full k-points, this state lies 67 meV per Cu or Mn atom below parallel spins. The list leaves out further states, from +41 up.", "In its magnetic order, a distortion strains the crystal by up to 2.7% and shifts atoms by up to 0.07 Å, which is averaged out in the structure that is given. Before that averaging, Cu has 6 O (4 at 1.98 and 2 at 2.11 Å); Mn has 6 O (2 at 1.86, 2 at 1.87 and 2 at 1.90 Å).", "The electrons with a U may settle in several states, and this is the lowest that a search found in this cell. A run that starts from free atoms' orbitals, with high parallel spins, ends instead in another metallic state. That lies 13 meV per atom above the lowest state that a search of the orbitals finds, with both on a starting guess that a learned potential had relaxed and DFT hadn't.", "It is a half-metal, with its gap in the minority spin.", "The crystal comes out as a metal with its U, which suits insulators: a U favours moments, and an order of charges or orbitals that would open a gap can be missed."]}}